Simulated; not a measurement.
{"formula": "Mg3Ta2O8", "space_group": "C2/c", "property": "Seebeck coefficient against doping and temperature", "of": {"carriers": "electrons"}, "method": {"name": "Boltzmann equation at a constant relaxation time, on r²SCAN's bands with spin–orbit coupling", "program": "The DFT code and BoltzTraP2 26.3.1", "known_error": "In our only tests with gaps over 1 eV in r²SCAN, on three oxides and TiCoSb, whose gaps reach 2.2 eV, it fell short of all 14 measured coefficients, typically by a third. Our checks add no k-points between the lines that a note describes, so a value can occasionally be off by several times what they show, above all where many bands cross near an edge, as in a supercell."}, "notes": ["Each mass is that of one parabolic band with as many electrons and the same conductivity or Seebeck coefficient.", "The values without an axis are for grains of all orientations side by side. In so low a symmetry the axes are the conductivity's principal ones, which are found anew at each doping and temperature.", "While one sign of carrier conducts, the coefficient depends on how the relaxation time changes with energy, and not on its length. The second set of values has scattering in proportion to the density of states, which in doped crystals missed measurements by more, nearly always falling short, and sometimes had the wrong sign.", "Doping only moves the Fermi level in the static crystal's bands, which is crude at 10²¹ per cm³. Phonon drag and polarons are left out, and whether the crystal can be so doped or so heated isn't calculated.", "The remaining notes are on the crystal's structure and ground state.", "In a wide-gap oxide of Ti, V, Nb, Ta, Mo or W, the gap in r²SCAN is typically 0 to 15% below the measured edge of absorption, by our tests."], "caution": "Some of these results are doubtful; see the notes after them.", "values": {"net_doping_per_cm3": [1e+18, 1e+19, 1e+20, 1e+21], "seebeck_coefficient_microvolt_per_K": {"300 K": [-769, -571, -372, -173], "600 K": [-825, -626, -428, -230], "900 K": [-858, -660, -462, -263]}, "seebeck_coefficient_with_scattering_by_density_of_states_microvolt_per_K": {"300 K": [-752, -554, -355, -156], "600 K": [-813, -615, -416, -218], "900 K": [-853, -654, -456, -259]}, "seebeck_coefficient_by_axis_microvolt_per_K": {"best conducting": {"300 K": [-753, -555, -356, -152], "600 K": [-801, -603, -404, -204], "900 K": [-836, -638, -439, -241]}, "second": {"300 K": [-781, -583, -384, -188], "600 K": [-834, -635, -437, -238], "900 K": [-864, -665, -467, -268]}, "third": {"300 K": [-817, -618, -420, -228], "600 K": [-874, -675, -477, -278], "900 K": [-895, -697, -498, -299]}}, "conductivity_over_relaxation_time_1e18_per_ohm_m_s": {"300 K": [0.0026, 0.026, 0.26, 2.3], "600 K": [0.0016, 0.016, 0.16, 1.5], "900 K": [0.0012, 0.012, 0.11, 1.1]}, "conductivity_over_relaxation_time_by_axis_1e18_per_ohm_m_s": {"best conducting": {"300 K": [0.0046, 0.046, 0.45, 3.9], "600 K": [0.0023, 0.023, 0.23, 2.1], "900 K": [0.0015, 0.015, 0.15, 1.4]}, "second": {"300 K": [0.0024, 0.024, 0.24, 2.2], "600 K": [0.0016, 0.016, 0.16, 1.5], "900 K": [0.0012, 0.012, 0.12, 1.1]}, "third": {"300 K": [0.00093, 0.0093, 0.092, 0.91], "600 K": [0.00085, 0.0084, 0.084, 0.84], "900 K": [0.00075, 0.0075, 0.075, 0.74]}}, "fermi_level_above_the_conduction_band_bottom_eV": {"300 K": [-0.19, -0.13, -0.07, 0.0], "600 K": [-0.42, -0.3, -0.18, -0.06], "900 K": [-0.67, -0.49, -0.31, -0.12]}, "conductivity_mass_in_electron_masses": {"300 K": [11, 11, 11, 12], "600 K": [18, 18, 18, 19], "900 K": [24, 24, 25, 26]}, "seebeck_mass_in_electron_masses": {"300 K": [8.5, 8.4, 8.4, 7.6], "600 K": [6.5, 6.5, 6.5, 6.2], "900 K": [5.6, 5.6, 5.6, 5.4]}, "highest_power_factor_over_relaxation_time_1e10_W_per_m_K2_s": {"300 K": 7.1, "600 K": 7.7, "900 K": 7.6}, "doping_at_that_power_factor_per_cm3": {"300 K": 8e+20, "600 K": 1e+21, "900 K": 1e+21}, "seebeck_coefficient_at_that_power_factor_microvolt_per_K": {"300 K": -193, "600 K": -230, "900 K": -263}, "gap_of_these_bands_eV": 5.08}, "structure": {"cell": {"a": 8.895, "b": 8.407, "c": 9.479, "beta": 115.39}, "sites": [["Mg", "4e", 0, 0.2439, 0.25], ["Mg", "8f", 0.1576, 0.4708, 0.9941], ["Ta", "8f", 0.0821, 0.1421, 0.6271], ["O", "8f", 0.0358, 0.1002, 0.105], ["O", "8f", 0.0579, 0.3624, 0.582], ["O", "8f", 0.1488, 0.1423, 0.8548], ["O", "8f", 0.1966, 0.383, 0.3506]], "relaxed_in": "r²SCAN", "starting_structure": "a guess, made by putting other elements into another crystal's structure, and relaxing or resizing it with learned potentials"}, "ground_state": {"method": "r²SCAN", "program": "dft", "energy_above_hull_meV_per_atom": 57, "magnetic_order": "none"}, "notes_on_the_results": {"notes": ["The electrons are so heavy that they may hop rather than move in bands, which the calculation assumes.", "The bands have a gap of 5.08 eV, against a gap of 5.11 eV without spin–orbit coupling.", "Within 0.3 eV of their bottom, the conduction bands have minima at Γ (one valley), at the zone-boundary point k = (0, 0, 0.5) (one valley, 0.03 eV higher), at a point near k = (0.28, 0, 0.29) (2 valleys, 0.11 eV higher) and at a point near k = (0.31, 0, −0.27) (2 valleys, 0.27 eV higher). Here k is in the reciprocal axes of the conventional cell. Valleys with a barrier of under 15 meV between them count as one. Where two bands cross, the interpolation can make the crossing look like a valley.", "The sums count the calculated bands' states within 1.2 eV of the band edges, with BoltzTraP2's limit on the Fermi function's argument (fd._FD_XMAX) set to 60. For the second set, our script finds the mean squared velocity at each energy in bins of 0.005 meV, on up to eight randomly shifted k-meshes.", "BoltzTraP2 interpolated the bands from 351 k-points that symmetry leaves distinct, and misses further points near the edges by about 1 meV. The crystal's lattice planes lie up to 8.6 Å apart, so each k-point near a band edge was put on a line of 16 across the zone, at right angles to those planes. As a check, the sums were repeated with lines of half as many, and with a Fourier series that is smoother from one line to the next, each time with other random shifts. That changes the given tables of Seebeck coefficients and conductivities by 3% or less, with a coefficient's size taken as at least 86 μV/K and at most 500.", "The highest power factor is sought among the dopings of 10¹⁷ to 10²¹ per cm³ that give the coefficient the carriers' own sign, and leave the Fermi level within 0.5 eV of the gap. At 600 and 900 K it is still rising at one of those limits."]}, "run_times": {"this_property": ["r²SCAN+SOC single point with band energies, 2 runs (26 atoms, 32 k-points): 31 s (bands at 47 k-points) and 36 s (bands at 69 k-points) on 16 vCPUs (AMD EPYC).", "r²SCAN+SOC single point with band energies, 2 runs (26 atoms, 32 k-points): 63 s (bands at 136 k-points) and 3.1 min (bands at 137 k-points) on 16 vCPUs (Intel Xeon).", "BoltzTraP2, band interpolation and Boltzmann transport, 3 runs (26 atoms, 29 bands): from 40 s to 50 s (both of those: 351 irreducible k-points) on 4 vCPUs (Intel Xeon), summing to 2.3 min.", "BoltzTraP2, band interpolation and search for valleys (26 atoms, 29 bands, 84 irreducible k-points): 2 s on 4 vCPUs (AMD EPYC).", "Together these used 93 vCPU-minutes."]}}